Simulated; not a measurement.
{"formula": "Pb3Zn3WO6(PO4)2", "space_group": "P321", "property": "lattice thermal conductivity", "of": {"temperature_K": 600}, "method": {"name": "the phonons' Boltzmann equation with three-phonon, four-phonon and isotope scattering, and wave-like tunnelling between branches, on forces from r²SCAN", "program": "The DFT code, phono3py 4.13 and FourPhonon 1.3, with our own scripts for the force constants", "known_error": "In our tests near 300 K, some in PBEsol, crystals that were too anharmonic for this method or had imaginary modes came out at 0.3 to 4 times the measured value."}, "notes": ["Wavevectors q are in the reciprocal axes of the conventional cell.", "The vibrations are calculated without spin–orbit coupling, which can shift them with such heavy atoms.", "The remaining notes are on the crystal's structure and ground state.", "In a wide-gap oxide of Ti, V, Nb, Ta, Mo or W, the gap in r²SCAN is typically 0 to 15% below the measured edge of absorption, by our tests.", "With spin–orbit coupling a gap in r²SCAN is usually too narrow, so it needn't be nearer the real one than the gap without."], "caution": "Some of these results are doubtful; see the notes after them.", "values": {"conductivity_W_per_m_K": null}, "structure": {"cell": {"a": 8.413, "c": 5.159}, "sites": [["Pb", "3e", 0.4042, 0, 0], ["Zn", "3f", 0.7481, 0, 0.5], ["W", "1a", 0, 0, 0], ["P", "2d", "1/3", "2/3", 0.5523], ["O", "2d", "1/3", "2/3", 0.2574], ["O", "6g", 0.0901, 0.2145, 0.2143], ["O", "6g", 0.1963, 0.7207, 0.6683]], "relaxed_in": "r²SCAN", "starting_structure": "a measured one from the Crystallography Open Database"}, "ground_state": {"method": "r²SCAN", "program": "dft", "energy_above_hull_meV_per_atom": 0, "magnetic_order": "none"}, "notes_on_the_results": {"notes": ["The conductivity isn't settled, since at 600 K the calculated widths of its phonons are on average 27.5% of their frequencies, counting none as over 100%, and we trust this perturbation theory only up to 8%. Without four-phonon scattering, whose calculated rates are unsure once they are so high, the mean width would be 13.7%. The fitted force constants give no imaginary phonon.", "The solution itself came to 0.76 W/(m K), as a mean over directions. That and the figures below may be far off, and count as no values. In our tests, crystals that were too anharmonic mostly came out at 0.4 to 0.9 times their measured conductivities, but CuI at 4 times. The force constants were fitted to the forces in 62 randomly displaced supercells, with Born charges found by perturbation theory with r²SCAN.", "By direction, the solution came to 0.76 W/(m K) in the plane of a and b, and 0.75 along c.", "The heat capacity is 2.73 MJ/(m³ K). In displacements as large as classical thermal motion's, the cubic forces are 21% of the harmonic ones. The strongest bonds set that figure, which says little of a loosely held atom. Over all the modes, most of which carry little heat, the phonons' widths are on average 27.5% of their frequencies, and would be 13.7% without four-phonon scattering. Four-phonon collisions make 37% of the scattering of those that carry the heat.", "Half of the heat is carried by phonons below 78 cm⁻¹, and nine tenths below 598, in a spectrum that reaches 1104 and whose widest gap runs from 811 to 945. Half is carried by free paths of over 0.25 nm, in modes that hold 3.5% of the heat capacity. Half is carried by phonons that are faster than 1.3 km/s, and half by those that live longer than 0.23 ps. These medians follow whichever modes still carry the heat, so more scattering can raise them.", "By frequency, in steps of 100 cm⁻¹ from zero, the shares of the heat are 52, 16, 7, 2, 3, 10 and 5%, with 5% above 700. By branch, counted from the lowest at each wavevector, the first 6 carry 7, 27, 6, 3, 3 and 0%, and the other 63 together 53%.", "These are the 8 modes with the largest shares of the heat on this mesh of 225 wavevectors, each with its number of equivalent wavevectors, its frequency, speed and lifetime, and their joint share: branch 2 at q = (1/5, 0, 0), ×6, 20 cm⁻¹, 1.8 km/s, 3.2 ps, 8.6%; branch 2 at q = (1/5, 0, 1/9), ×6, 26 cm⁻¹, 1.9 km/s, 2.1 ps, 5.2%; branch 2 at q = (0, 1/5, 1/9), ×6, 25 cm⁻¹, 1.8 km/s, 2.2 ps, 4.8%; branch 3 at q = (1/5, 0, 0), ×6, 35 cm⁻¹, 2.4 km/s, 0.74 ps, 3.6%; branch 2 at q = (0, 0, 1/9), ×2, 14 cm⁻¹, 2.1 km/s, 3.2 ps, 3.1%; branch 1 at q = (1/5, 0, 0), ×6, 16 cm⁻¹, 1.6 km/s, 1.00 ps, 2.0%; branch 5 at q = (1/5, 0, 1/9), ×6, 47 cm⁻¹, 2.2 km/s, 0.47 ps, 1.6%; branch 1 at q = (1/5, 0, 1/9), ×6, 22 cm⁻¹, 1.7 km/s, 0.74 ps, 1.4%. The modes nearest Γ also stand for the longer waves that the mesh misses, so their shares, and those of the lowest frequencies, depend on the mesh. The four-phonon rates are sampled at random, so the lifetime and share of a mode that is scattered mostly that way can be far off.", "It would be 12% higher without four-phonon scattering, the same with one isotope of each element, and the same by relaxation times, which treat every collision as resisting the flow. Tunnelling between modes gives 89% of it, or 0.68 W/(m K), which is left out of the shares of the heat above. In grains of 100 nm, whose walls scatter every phonon, it is 0.76 W/(m K), or 100% as much. That includes 0.68 W/(m K) of tunnelling, which was calculated again with the walls' scattering added to the modes' widths. Of the heat in those grains, tunnelling aside, half is carried below 87 cm⁻¹ and nine tenths below 600, and the lowest three branches carry 40%. Tunnelling isn't calculated again for the mean values without four-phonon scattering and with one isotope of each element, but is held at 0.68 W/(m K).", "By the fitted force constants, the lowest optical mode at Γ is 35 cm⁻¹, moving the atoms mostly perpendicular to c, with 81% of its kinetic energy on Pb; and the lowest mode of the waves that double the cell, at M, is 25 cm⁻¹, with 82% of its kinetic energy on Pb and 10% on O. Under 40 cm⁻¹ the fit can be off by tens of cm⁻¹, and can hide a weak instability. A mode can be low because its atoms are heavy, so these shares needn't show which atom is held most loosely.", "At 600 K its phonons are strongly damped. Heat then also shifts their frequencies, which is left out, and can change the value by a third or more. The widths and the four-phonon share may be too high, and the conductivity too low, since the crystal has stiff bonds, with phonons up to 1104 cm⁻¹, and where such bonds swing, as in a molecular ion, this method can overstate four-phonon scattering.", "A separate calculation of its harmonic spectrum, by frozen waves, found no imaginary mode at its own wavevectors."]}, "run_times": {"this_property": ["Drawing of randomly displaced supercells: 2 s on 4 vCPUs (AMD EPYC).", "r²SCAN single point, 64 runs: from 6 s (69 atoms, 4 k-points) to 32 s (115 atoms, 2×2×2 k-mesh) on 16 vCPUs (AMD EPYC), summing to 16 min.", "r²SCAN single point, 2 runs (92 atoms, 2 k-points): 22 s each on 4 vCPUs (AMD EPYC).", "r²SCAN DFPT permittivity and Born charges with their ground state (23 atoms, 36 k-points, further k-points of its own for the field's response): 21 s on 16 vCPUs (AMD EPYC).", "phono3py and FourPhonon, phonon Boltzmann transport with three-phonon scattering and randomly sampled four-phonon processes, after a fit of force constants to given forces (23 atoms, 225 three-phonon q-points): 3.7 min on 16 vCPUs (AMD EPYC).", "Together these used 5.5 vCPU-hours."]}}